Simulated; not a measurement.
{"formula": "CaSiO3", "space_group": "C2/c", "property": "point defect", "of": {"defect": "Cl on O's site", "site": ["O", "8f", 0.1452, 0.1491, 0.1936]}, "method": {"name": "HSE06 supercell at one k-point, with the atoms held where r²SCAN left them after a search in PBEsol, and corrected for its size", "program": "VASP 6.6.1, with our DFT code for the band gap and the permittivities, and pydefect 0.10.1 for the correction", "known_error": "Twenty donors' levels were 0.13 eV from measured ones on average, but the eight deeper than 0.1 eV were 0.3 off and the worst 1.2."}, "notes": ["The remaining notes are on the crystal's structure and ground state.", "A real form can lie above another if it is made at high pressure or temperature. DFT can also misrank two forms, as r²SCAN puts rutile above anatase, and hcp Co above bcc.", "The gap in r²SCAN is typically 20 to 30% too narrow, by our tests."], "caution": "Some of these results are doubtful; see the notes after them.", "values": {"host_band_gap_eV": 6.54, "stable_charges": [1, -1], "transition_levels": [{"charges": "+1/-1", "above_valence_band_eV": 4.75, "below_conduction_band_eV": 1.79}]}, "structure": {"cell": {"a": 6.826, "b": 11.846, "c": 19.59, "beta": 90.65}, "sites": [["Ca", "4a", 0, 0, 0], ["Ca", "4e", 0, 0.0045, 0.25], ["Ca", "4e", 0, 0.3288, 0.25], ["Ca", "4e", 0, 0.6578, 0.25], ["Ca", "8f", 0.0111, 0.3355, 0.5004], ["Si", "8f", 0.0933, 0.1703, 0.6279], ["Si", "8f", 0.2016, 0.2027, 0.1222], ["Si", "8f", 0.2066, 0.4615, 0.1249], ["O", "8f", 0.0517, 0.0574, 0.8739], ["O", "8f", 0.0561, 0.2815, 0.8748], ["O", "8f", 0.1096, 0.3327, 0.1237], ["O", "8f", 0.1452, 0.1491, 0.1936], ["O", "8f", 0.1523, 0.1546, 0.0479], ["O", "8f", 0.1547, 0.4876, 0.6974], ["O", "8f", 0.1581, 0.4849, 0.5524], ["O", "8f", 0.1911, 0.1721, 0.7022], ["O", "8f", 0.2009, 0.1703, 0.5565]], "relaxed_in": "r²SCAN", "starting_structure": "a measured one from the Crystallography Open Database"}, "ground_state": {"method": "r²SCAN", "program": "our DFT code", "energy_above_hull_meV_per_atom": 17, "magnetic_order": "none"}, "notes_on_the_results": {"notes": ["Charges from +1 to −1 were calculated, in a supercell of 180 atoms whose images lie 11.8 Å apart. There, at one mean-value k-point, away from Γ, VASP relaxed 13 defect structures with PBEsol, and then, with r²SCAN, the best at each charge that the defect held. A relaxation stops, often at its first step in the second functional, once it is predicted to gain under 4 meV more in the first or 8 meV in the second, and that gain is counted. One that runs out of steps may have up to 50 meV left. The size correction (after Kumagai and Oba) uses a static permittivity of 7.6 to 10.1 by axis. Of three sites it is on the one that is lowest at a charge of +1, by 0.22 and 1.51 eV in PBEsol. Its other charges were started only there, and on another site its levels may differ. Of the nine sites that O has, only three were calculated.", "VASP then ran HSE06 on three of the defect's structures and on the perfect cell, with the atoms held. Those are the states that were stable in r²SCAN or might become so, and the hybrid hasn't tested any other charge. The valence-band top is the perfect cell's highest level, moved by r²SCAN's step from its k-point to the true top, and the gap of 6.5 eV is HSE06's by our DFT code.", "As the Fermi level rises through the gap, the defect's charge goes from +1 to −1. (+1/−1) lies 4.75 eV above the valence-band top and 1.79 eV below the conduction-band bottom. It takes more than one electron at once (negative U), and there the charge 0 lies 0.55 eV higher.", "Counting from the valence-band top, the study from r²SCAN's energies, in the same gap, has (+1/−1) at 4.72 eV.", "At a charge of +1, it has 1 Si at 2.05 Å and 3 Ca at 2.59 to 2.98 Å, where O had 1 Si at 1.59 Å and 3 Ca at 2.27 to 2.65 Å. At a charge of −1, it has 3 Ca at 2.64 to 2.72 Å, 6 O at 2.76 to 3.03 Å and 3 Si at 3.00 to 3.15 Å, where O had 1 Si at 1.59 Å, 3 Ca at 2.27 to 2.65 Å and 2 O at 2.99 Å (of which 1 Si is now 3.57 Å away), and lies 2.2 Å off the site, and 3 O atoms have moved 0.7 Å away from the defect's site.", "At a charge of −1 it has moved so far that it is really an interstitial beside a vacancy. Only the nearest neighbours are listed, so longer bonds may be left out.", "HSE06 often makes so wide a gap too narrow, by a few tenths of an eV or, in the widest, by over 2 eV, so levels may lie further from one edge or both than is given, and one just inside the true gap may be missed.", "The remaining notes are on the crystal's structure and ground state.", "The crystal lies 17 meV per atom above another structure of this formula, a measured one (COD 9005777) in space group P-1."]}, "run_times": {"this_property": ["Our DFT code, r²SCAN single point (60 atoms, 12 k-points): 9 s on 16 vCPUs (AMD EPYC).", "Our DFT code, HSE06 single point (60 atoms, 9 k-points): 1.7 min on 32 vCPUs (AMD EPYC).", "Our DFT code, r²SCAN single point with band energies (60 atoms, 30 k-points, bands at 4 k-points): 29 s on 16 vCPUs (AMD EPYC).", "Our DFT code, r²SCAN DFPT Γ-point phonons, permittivity and Born charges with their ground state (60 atoms, 12 k-points, further k-points of its own for the field's response): 4.5 min on 16 vCPUs (AMD EPYC).", "pydefect, finite-size charge corrections, 14 runs: 2 to 4 s each on 4 vCPUs (AMD EPYC), summing to 48 s.", "Its runs, timed or not, include those on the perfect crystal, and the semilocal search for the defect's structures."]}}